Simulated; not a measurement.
{"fragment": "CHCHCH", "formula": "C3H3", "face": "θ-CuAl₂(001)", "about": "Part of a network of reactions for the thermal atomic layer deposition of CuAl2 on itself. The slab was cut from the crystal at rev-vdW-DF2's lattice (a = 6.044, c = 4.870 Å), and is 7.1 Å thick, with its lowest 55% of atoms held and Al outermost. In rev-vdW-DF2 it had the lowest surface energy of 29 endings of 9 low-index faces that aren't polar, each in its smallest cell, at chemical potentials midway between those of the film's equilibria with its two neighbouring solids. In rev-vdW-DF2's tests of this slab with Cl, CO and an adatom, a finer k-mesh than the energies' moved an energy of adsorption by up to 0.07 eV (5.8%), a wider cell (where the site was the same) by 0.02 eV (1.8%), and more held layers by 0.10 eV (8.0%), where the percentages are of those energies' mean size. The film is taken to be this form of the crystal, though it may grow in another, or be amorphous.", "method": "Plane-wave PAW DFT. rev-vdW-DF2 made the structures and vibrations, from starts that learned potentials proposed, and r²SCAN+rVV10, optB88-vdW and RPBE are single points on those structures. optB88-vdW is close kin to rev-vdW-DF2, so their agreement shows little, and RPBE has no dispersion, so it binds large fragments too weakly. A star marks what is adsorbed. Each fragment is alone in its cell on a clean face, where a film that grows is crowded and rough. Energies are electronic, with no zero-point energy unless they say so. The slab is Al64Cu24, with its lowest 48 atoms held, in a cell of 1.46 nm² by 25 Å, with a dipole correction. Its k-mesh is 3×3 for structures and 3×3 for energies, which are extrapolated from a Gaussian smearing of 0.2 eV. Each energy had a search for lower electronic states. rev-vdW-DF2's also tested for a magnet, and the other methods have spin only where it found one. Free molecules and solids were relaxed in rev-vdW-DF2 too, in cells and meshes of their own, and each method has one cutoff for them and the slab. Atoms count as bonded within 1.22 times the sum of their covalent radii plus 0.1 Å, and hollows of different stacking aren't told apart. Wavenumbers are with the slab held still, so by the reduced mass the stretch of a bond to one of its atoms is too low, by up to about half where that atom is much the lighter.", "search": "The learned potential PET-MAD relaxed 112 starts, which were made by docking it at random sites. It then tried 64 changes to the lowest. Another learned potential relaxed 144 more starts. DFT relaxed 3 of the proposed structures.", "known_errors": ["Against 9 binding energies of H, O and small molecules on Ru, Rh and Ir, derived from measurements, the mean absolute error was 0.33 eV (29% of the mean size) in rev-vdW-DF2, 0.49 (43%) in r²SCAN+rVV10, 0.33 (29%) in optB88-vdW and 0.29 (25%) in RPBE. In rev-vdW-DF2, all of them were too strong. RPBE's error is mostly that of NH₃ and two alkanes, which it binds too weakly or not at all. In rev-vdW-DF2, 7 differences between them of over 0.2 eV (0.61 on average) were 25% off, and 100% had the right sign. So rev-vdW-DF2 missed our pass mark (0.2 eV and 25%, with differences under 50% off and 85% right in sign). Trends between faces are barely tested. No measured case had a halogen, a precursor or a large ligand, or was on Mo or a compound.", "A random 75 early fragments were searched again, about three times as hard and from another seed. In rev-vdW-DF2 that found a state over 0.1 eV lower (3% of a mean formation energy) in 6 of them, by at most 0.8 eV. The larger ones among them had had about 50 to 65 starts on PET-MAD, where later ones have 112."], "first_starts_that_became_something_else_on_PET-MAD": {"CHCCH* + H*": 6, "cyclo[CHCHCH]*": 5}, "formation_energy_eV": {"reaction": "3 CH4(g) → CHCHCH* + 4.5 H2(g)", "rev-vdW-DF2": 2.93, "r²SCAN+rVV10": 3.33, "optB88-vdW": 2.74, "RPBE": 3.69, "range": "0.95 eV, 30% of their mean size (0.59 eV without RPBE)", "signs": "agree"}, "in_rev-vdW-DF2": {"bonded": "C to 2 Al (×2)", "bonds_to_the_slab_Å": {"C1–Al(s)": [2.04, 2.12], "C5–Al(s)": [2.04, 2.12]}, "own_bonds_Å": {"C1–H2": 1.1, "C1–C3": 1.42, "C3–H4": 1.1, "C3–C5": 1.42, "C5–H6": 1.1}, "bader_charge_e": -2.25, "bader_charges_e": {"C1": -1.14, "H2": 0.01, "C3": -0.02, "H4": 0.02, "C5": -1.14, "H6": 0.01}, "work_function_eV": {"clean": 4.06, "with_it": 3.88}, "largest_move_of_a_slab_atom_Å": 0.71, "wavenumbers_cm-1": "133 204 290 317 386 397 629 782 794 954 1011 1091 1207 1271 1385 2937 2951 2969", "poses_and_their_eV_above_it_on_the_structures_mesh": [["C to 2 Al (×2)", 0.0], ["C to 2 Al; C to 1 Al", 0.07], ["C to 2 Al (×2)", 0.4]], "structure_Å": "C1 0.00 0.00 1.79; H2 0.05 0.86 2.47; C3 0.10 -1.25 2.44; H4 0.13 -1.25 3.54; C5 0.18 -2.50 1.78; H6 0.14 -3.37 2.47; Al(s) -1.50 0.52 0.39; Al(s) 1.34 0.17 0.26; Al(s) -1.16 -2.68 0.27; Al(s) 1.68 -3.03 0.38"}, "run_times": ["a search for a fragment's poses with the learned potential PET-MAD (94 atoms): 658 s on 16 vCPUs (AMD EPYC).", "relaxations with a learned potential, and not DFT (94 atoms): 20 s on one shared H100.", "rev-vdW-DF2 relaxation of a slab, 4 runs (88 to 94 atoms): 45 to 459 s each on 16 vCPUs (AMD EPYC, Intel Xeon).", "rev-vdW-DF2 single point on a slab, with a search for lower electronic states, 4 runs (88 to 94 atoms): 29 to 243 s each on 16 vCPUs (AMD EPYC).", "r²SCAN+rVV10 single point on a slab, with a search for lower electronic states, 2 runs (88 to 94 atoms): 102 to 112 s each on 16 vCPUs (AMD EPYC).", "optB88-vdW single point on a slab, with a search for lower electronic states, 2 runs (88 to 94 atoms): 32 to 53 s each on 16 vCPUs (AMD EPYC).", "RPBE single point on a slab, with a search for lower electronic states, 2 runs (88 to 94 atoms): 29 to 34 s each on 16 vCPUs (AMD EPYC).", "rev-vdW-DF2 force constants of an adsorbate by finite differences in the DFT code (94 atoms): 2,867 s on 16 vCPUs (Intel Xeon)."]}